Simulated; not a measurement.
{"formula": "Rb4LiPa3Te8", "space_group": "R-3m", "property": "electric field gradients and quadrupole couplings", "method": {"name": "r²SCAN+rVV10", "program": "dft", "known_error": "In our tests on 74 crystals, none a known magnet or with a U, 83 quadrupole couplings lay typically 10% from the measured ones, but small ones can be far off, and in four salts with nearly degenerate d orbitals Fe's Mössbauer splittings were mostly 1.6 to 3 times too large."}, "notes": ["The gradients are for atoms at rest. Vzz is the tensor's principal value of largest size. A coupling is the size of eQVzz/h, for the isotope's tabulated quadrupole moment Q (Stone, IAEA, INDC(NDS)-0833, 2021). A site's number counts its element's sites in the structure's order.", "Spin–orbit coupling is left out, which can move the gradients at and beside Pa and Te. In our tests it moved some heavy elements' by next to nothing, and Bi's in Bi₂Se₃ by over half.", "The gradients are those of the magnetic state, whose order, uneven filling of the orbitals or slight distortion can give a site a gradient or an asymmetry that the structure's symmetry forbids. Where it makes a site's atoms differ, the largest is given. An NQR line leaves out the hyperfine field of that order, which would split it.", "The remaining notes are on the crystal's structure and ground state.", "Few compounds of Pa have been made, so a missing competing phase is likelier than usual.", "A partly filled 5f shell has several states in r²SCAN, and a calculation can end in one that is up to 0.1 eV per atom above the lowest, with another gap and another ranking of the magnetic orders. In our tests, r²SCAN's volumes for metals with moments on uranium, plutonium or americium ran from 6% too small to 15% too large.", "The ground state's moments on protactinium are the spins alone, without the orbital moments that spin–orbit coupling brings. The real moments on protactinium, and their order, may be quite different, and in many such metals they vanish.", "DFT can miss strong correlation in the 5f bands of protactinium, so the real states at the Fermi level may be quite different.", "r²SCAN+rVV10 can give a metal moments that are too large, or that the real one lacks, and can choose the wrong order."], "caution": "The crystal's structure or ground state is in some doubt; see the notes after the results.", "structure": {"cell": {"a": 9.018, "c": 25.431}, "sites": [["Rb", "3a", 0, 0, 0], ["Rb", "9e", 0.5, 0, 0], ["Li", "3b", 0, 0, 0.5], ["Pa", "9d", 0.5, 0, 0.5], ["Te", "6c", 0, 0, 0.236], ["Te", "18h", 0.1655, 0.8345, 0.0996]], "relaxed_in": "r²SCAN+rVV10", "starting_structure": "a calculated one from the Alexandria database"}, "values": {"sites": {"Rb1": {"Vzz_1e21_V_per_m2": -4.0, "asymmetry": 0.0, "isotope": "87Rb", "quadrupole_coupling_size_MHz": 12.9, "highest_NQR_line_MHz": 6.46}, "Rb2": {"Vzz_1e21_V_per_m2": -3.45, "asymmetry": 0.1, "isotope": "87Rb", "quadrupole_coupling_size_MHz": 11.1, "highest_NQR_line_MHz": 5.58}, "Li": {"Vzz_1e21_V_per_m2": 0.0}, "Pa": {"Vzz_1e21_V_per_m2": null}, "Te1": {"Vzz_1e21_V_per_m2": -1.4, "asymmetry": 0.0}, "Te2": {"Vzz_1e21_V_per_m2": -2.25, "asymmetry": 0.58}}}, "ground_state": {"method": "r²SCAN+rVV10", "program": "dft", "energy_above_hull_meV_per_atom": 29, "magnetic_order": "ferromagnetic", "kind_of_order_is_decided_in_this_method": false}, "notes_on_the_results": {"notes": ["In 10²¹ V/m², Vzz comes out as +4.76 (asymmetry 0.63) at Pa. That isn't given as a value, since the f shell may be partly filled, and this calculation can't be relied on for which of its orbitals are filled.", "At Li, Vzz is under 0.005 in size, and is counted as zero.", "At Rb1, Rb2, Te1 and Te2, a coarser mesh of k-points may change the gradient by up to a quarter, or by 0.04 × 10²¹ V/m² where it is small.", "The remaining notes are on the crystal's structure and ground state.", "The magnetic order is undecided, since the lowest states are too close to rank with confidence.", "The gap depends on the order: in r²SCAN+rVV10 and on the same k-points, another state, with opposed spins and no net moment, has a gap of 0.30 eV.", "Spin–orbit coupling takes the ground state's density of states at the Fermi level from 0.45 to 0.57 per eV per atom."]}, "run_times": {"this_property": ["r²SCAN+rVV10 single point with electric field gradients, 2 runs (16 atoms, spin-polarised): 2.9 min (196 k-points) and 3.1 min (7×7×7 k-mesh) on 16 vCPUs (Intel Xeon)."]}}